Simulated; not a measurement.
{"formula": "BaPd2In3", "space_group": "Cmcm", "property": "relaxed structure and formation energy", "method": {"name": "r²SCAN", "program": "dft", "known_error": "On alloys and other crystals with few anions or none in our tests, it missed measured formation enthalpies by 0.05 eV per atom and volumes by 1.5% on average. Its competing phases and elements may have used any of our builds. Put on one zero, their energies agreed within 0.13 meV per atom in nine of ten, but about one magnetic run in fifty ended in another state."}, "notes": ["A learned potential took the relaxation's first steps, and DFT finished it. No distortion of lower symmetry was looked for, except any that an order of spins or orbitals brings, so the crystal may be unstable against one.", "The hull is built from a list of measured and predicted phases of these elements, in the same method. Most of those were relaxed by a learned potential and then loosely by DFT, which in a few left the potential's cell as it was.", "In our tests the cohesive energies of 22 transition metals missed by 0.4 eV per atom on average, and a compound carries its elements' errors in proportion.", "The states at the Fermi level are averaged over about 0.1 eV.", "A label such as In1 counts that element's sites, in the structure's order.", "The formation energy is relative to bcc Ba, fcc Pd (ferromagnetic in r²SCAN, unlike the real metal; the moments lower that metal by about 10 meV per Pd atom) and tetragonal In.", "Our list of phases has no other structure of this formula, so none was compared."], "values": {"formation_energy_eV_per_atom": -0.644, "energy_above_hull_meV_per_atom": 9, "cohesive_energy_eV_per_atom": 3.55, "band_gap_eV": 0.0, "states_at_fermi_level_per_eV_per_atom": 0.5, "unenhanced_sommerfeld_coefficient_mJ_per_K2_per_mol_of_atoms": 1.17, "density_g_per_cm3": 7.96, "volume_Å3_per_atom": 24.16, "magnetic_order": "none", "dimensions_of_bonding": 3, "is_polar": false, "nearest_neighbours_Å": {"Pd–In": 2.7, "Ba–In": 3.56}, "neighbours": {"Ba": "11 In at 3.56 to 3.93 Å, 4 Pd at 3.87 Å and 2 Ba at 3.95 Å", "Pd": "6 In (2 at 2.70, 2 at 2.79 and 2 at 2.85 Å), 2 Pd at 2.92 Å and 2 Ba at 3.87 Å", "In1": "4 Pd at 2.79 Å, 4 In (2 at 2.92 and 2 at 3.08 Å) and 3 Ba (1 at 3.56 and 2 at 3.89 Å)", "In2": "4 Pd (2 at 2.70 and 2 at 2.85 Å), 3 In (1 at 2.92 and 2 at 3.24 Å) and 4 Ba (1 at 3.66, 2 at 3.69 and 1 at 3.93 Å)"}, "lowest_mixture_of_other_formulas": [{"formula": "BaPdIn2", "space_group": "Cmcm", "share_of_atoms": 0.556, "formation_energy_eV_per_atom": -0.685, "structure_is_from": "the Materials Project"}, {"formula": "Pd2In3", "space_group": "P-3m1", "share_of_atoms": 0.278, "formation_energy_eV_per_atom": -0.556, "structure_is_from": "the Materials Project"}, {"formula": "BaPd3In2", "space_group": "P6mm", "share_of_atoms": 0.167, "formation_energy_eV_per_atom": -0.707, "structure_is_from": "our own calculations"}], "energy_above_that_mixture_meV_per_atom": 9}, "structure": {"cell": {"a": 11.312, "b": 8.794, "c": 5.83}, "sites": [["Ba", "4c", 0, 0.1514, 0.25], ["Pd", "8e", 0.2945, 0, 0], ["In", "4c", 0, 0.5557, 0.25], ["In", "8g", 0.1918, 0.7786, 0.25]], "relaxed_in": "r²SCAN", "before_relaxation": {"source": "a calculated one from the Alexandria database", "space_group": "Cmcm", "cell": {"a": 11.216, "b": 8.948, "c": 5.896}, "sites": [["Ba", "4c", 0, 0.1487, 0.25], ["Pd", "8e", 0.2901, 0, 0], ["In", "4c", 0, 0.5475, 0.25], ["In", "8g", 0.1877, 0.7784, 0.25]]}}, "notes_on_the_results": {"notes": ["The relaxed crystal is itself among the listed phases, one from Alexandria.", "No lower state came from starting with parallel or opposed spins."]}, "run_times": {"relaxation_and_ground_state": ["The learned potential PET-MAD, first guess at the structure, which DFT may not use (12 atoms): 12 s on 4 vCPUs (Intel Xeon).", "r²SCAN single point, 11 runs: from 9 s (12 atoms, 120 k-points, light settings) to 84 s (12 atoms, 120 k-points, spin-polarised, light settings) on 4 vCPUs, summing to 6.2 min.", "r²SCAN single point (24 atoms, 4×4×4 k-mesh, spin-polarised, light settings): 23 s on 16 vCPUs (AMD EPYC).", "r²SCAN relaxation (12 atoms, 160 k-points, 5 steps): 59 s on 4 vCPUs (Intel Xeon).", "r²SCAN single point with band energies (12 atoms, 180 k-points, bands at 137 k-points): 12 s on 16 vCPUs (AMD EPYC).", "Together these used 39 vCPU-minutes."]}}